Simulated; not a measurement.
{"formula": "C12H15ClO3", "space_group": "P2_1", "property": "relaxed structure and formation energy", "method": {"name": "r²SCAN+rVV10", "program": "dft", "known_error": "On molecular and organic crystals with hydrogen in our tests, none with a Hubbard U, it put 14 formation energies 0.1 eV per atom below their measured enthalpies, and made volumes 5% too small, on average. Its competing phases and elements may have used any of our builds. Put on one zero, their energies agreed within 0.13 meV per atom in nine of ten, but about one magnetic run in fifty ended in another state."}, "notes": ["The hull is built from a list of measured and predicted phases of these elements, in the same method. Most of those were relaxed by a learned potential and then loosely by DFT, which in a few left the potential's cell as it was.", "The formation energy leaves out zero-point energy, which matters with so much hydrogen.", "The cohesive energy is relative to free atoms, and not to free molecules.", "An organic compound can lie far above the hull and still keep, since its bonds change only over high barriers.", "The groups are judged by their atoms' distances, and leave out bonds to metals.", "A label such as C1 counts that element's sites, in the structure's order.", "The formation energy is relative to graphite, H₂ molecules, O₂ molecules and Cl₂ molecules.", "Our list of phases has no other structure of this formula, so none was compared.", "In a crystal of molecules, the gap in r²SCAN+rVV10 was typically 35 to 45% narrower than by G₀W₀ in our tests."], "values": {"formation_energy_eV_per_atom": -0.282, "energy_above_hull_meV_per_atom": 169, "cohesive_energy_eV_per_atom": 4.71, "band_gap_eV": 4.18, "gap_is_direct": true, "least_direct_gap_eV": 4.18, "density_g_per_cm3": 1.55, "volume_Å3_per_atom": 8.38, "magnetic_order": "none", "covalent_groups_of_non_metals_per_formula_unit": {"C12H15ClO3": 1}, "dimensions_of_bonding": 0, "is_polar": true, "nearest_neighbours_Å": {"H–O": 1.02, "C–H": 1.08, "C–O": 1.21, "C–C": 1.49, "C–Cl": 1.78}, "neighbours": {"C1, C3, C6, C7, C10 and C12": "2 H at 1.08 to 1.10 Å (107 to 115° apart) and 2 C at 1.49 to 1.54 Å (C–C–C 60 to 115°)", "C2 and C11": "1 H at 1.09 Å and 3 C at 1.53 to 1.54 Å", "C4": "2 O at 1.21 and 1.32 Å (124° apart) and 1 C at 1.51 Å", "C5": "1 O at 1.23 Å and 2 C at 1.50 Å", "C8": "4 C (1 at 1.50, 1 at 1.51 and 2 at 1.52 Å)", "C9": "3 C (1 at 1.49, 1 at 1.50 and 1 at 1.51 Å) and 1 Cl at 1.78 Å", "H1, H3, H4, H5, H6, H7, H8, H9, H10, H11, H12, H13, H14 and H15": "1 C at 1.08 to 1.10 Å", "H2": "1 O at 1.02 Å, facing 1 O at 1.59 Å (O–H···O 171°)", "O1 and O2": "1 C at 1.21 to 1.23 Å", "O3": "1 H at 1.02 Å and 1 C at 1.32 Å", "Cl": "1 C at 1.78 Å"}, "lowest_mixture_of_other_formulas": [{"formula": "(H3O)Cl·2H2O", "space_group": "Cc", "share_of_atoms": 0.355, "formation_energy_eV_per_atom": -1.036, "structure_is_from": "the Materials Project"}, {"formula": "CH4", "space_group": "I-43m", "share_of_atoms": 0.323, "formation_energy_eV_per_atom": -0.258, "structure_is_from": "the Materials Project"}, {"formula": "C", "share_of_atoms": 0.323}], "energy_above_that_mixture_meV_per_atom": 169}, "structure": {"cell": {"a": 6.279, "b": 9.375, "c": 8.829, "beta": 90.4}, "sites": [["C", "2a", 0.0008, 0, 0.3774], ["C", "2a", 0.0572, 0.1475, 0.314], ["C", "2a", 0.1022, 0.145, 0.1437], ["C", "2a", 0.1704, 0.0611, 0.8275], ["C", "2a", 0.1849, 0.899, 0.3867], ["C", "2a", 0.2516, 0.2059, 0.3982], ["C", "2a", 0.2885, 0.9082, 0.0569], ["C", "2a", 0.304, 0.0635, 0.107], ["C", "2a", 0.3361, 0.0216, 0.9444], ["C", "2a", 0.3977, 0.9585, 0.4314], ["C", "2a", 0.4435, 0.1092, 0.3705], ["C", "2a", 0.4951, 0.1079, 0.2011], ["H", "2a", 0.0339, 0.6002, 0.9185], ["H", "2a", 0.042, 0.221, 0.7277], ["H", "2a", 0.0514, 0.5133, 0.5046], ["H", "2a", 0.0782, 0.7184, 0.668], ["H", "2a", 0.1296, 0.4492, 0.6847], ["H", "2a", 0.1207, 0.2556, 0.1065], ["H", "2a", 0.133, 0.8584, 0.0485], ["H", "2a", 0.2195, 0.2123, 0.5195], ["H", "2a", 0.2851, 0.3138, 0.3581], ["H", "2a", 0.4173, 0.8377, 0.0901], ["H", "2a", 0.3715, 0.5366, 0.822], ["H", "2a", 0.3969, 0.9632, 0.5559], ["H", "2a", 0.4181, 0.6505, 0.5675], ["H", "2a", 0.4556, 0.7156, 0.8324], ["H", "2a", 0.4801, 0.3813, 0.6003], ["O", "2a", 0.0564, 0.9742, 0.7651], ["O", "2a", 0.1622, 0.7699, 0.3662], ["O", "2a", 0.1636, 0.2, 0.8007], ["Cl", "2a", 0.407, 0.5296, 0.1382]], "relaxed_in": "r²SCAN+rVV10", "before_relaxation": {"source": "a measured one from the Crystallography Open Database", "space_group": "P2_1", "cell": {"a": 6.482, "b": 9.578, "c": 8.968, "beta": 91.9}, "sites": [["C", "2a", 0.0113, 0, 0.3717], ["C", "2a", 0.065, 0.1411, 0.3088], ["C", "2a", 0.1032, 0.1369, 0.1417], ["C", "2a", 0.1567, 0.0558, 0.8291], ["C", "2a", 0.1924, 0.898, 0.3845], ["C", "2a", 0.2483, 0.198, 0.3908], ["C", "2a", 0.2765, 0.9039, 0.0526], ["C", "2a", 0.2976, 0.0567, 0.1031], ["C", "2a", 0.3253, 0.0211, 0.9438], ["C", "2a", 0.3983, 0.9568, 0.4256], ["C", "2a", 0.4378, 0.1042, 0.3667], ["C", "2a", 0.4845, 0.0992, 0.2018], ["H", "2a", 0.0148, 0.5939, 0.9094], ["H", "2a", 0.0242, 0.2181, 0.7241], ["H", "2a", 0.0439, 0.5131, 0.5301], ["H", "2a", 0.0512, 0.7042, 0.6753], ["H", "2a", 0.0967, 0.4585, 0.6914], ["H", "2a", 0.1144, 0.2318, 0.1051], ["H", "2a", 0.1394, 0.8633, 0.0469], ["H", "2a", 0.2214, 0.2029, 0.4964], ["H", "2a", 0.2763, 0.2917, 0.3559], ["H", "2a", 0.3866, 0.8396, 0.0811], ["H", "2a", 0.4044, 0.5333, 0.8128], ["H", "2a", 0.4141, 0.9582, 0.5336], ["H", "2a", 0.4429, 0.6439, 0.5784], ["H", "2a", 0.4682, 0.6905, 0.8291], ["H", "2a", 0.4967, 0.3948, 0.6116], ["O", "2a", 0.0355, 0.9786, 0.7802], ["O", "2a", 0.1652, 0.7728, 0.3664], ["O", "2a", 0.1677, 0.1893, 0.7922], ["Cl", "2a", 0.4295, 0.5265, 0.1343]]}}, "measured": ["Measured at 243 K: a = 6.482 Å, b = 9.578 Å, c = 8.968 Å and β = 91.90° (Journal of Organic Chemistry, 2006; COD 4022038). The relaxed volume is 6.6% smaller. In the measured cell, the relaxed fractional coordinates put every atom within 0.27 Å of its measured place. One C atom's 2 nearest O in the measured crystal lie at a mean of 1.24 Å, and in the relaxed one the same atoms lie at a mean of 1.27 Å. Either the calculation or the measurement may be at fault, since published coordinates are often much less sure than the cell."], "notes_on_the_results": {"notes": ["DFT reaches this structure both by itself and after a learned potential has taken the relaxation's first steps. No distortion of lower symmetry was looked for, except any that an order of spins or orbitals brings, so the crystal may be unstable against one.", "Its volume ends 7% smaller than in the measured structure from which it began. The calculation leaves out thermal and zero-point expansion.", "The strongest bonds, judged by their lengths, form separate C₁₂H₁₅O₃Cl groups, and the shortest contact between those is H–O at 1.59 Å. Between atoms other than H it is O–O at 2.60 Å.", "No moments survive from a start with parallel spins.", "The band gap is direct, at Γ. The valence bands are as high at the zone-boundary point k = (0, 0, 0.5), to within 0.01 eV. Here k is in the reciprocal axes of the conventional cell."]}, "run_times": {"relaxation_and_ground_state": ["The learned potential PET-MAD, first guess at the structure, which DFT may not use (62 atoms): 24 s on 4 vCPUs (Intel Xeon).", "r²SCAN+rVV10 single point, 2 runs (62 atoms, spin-polarised): 23 s (20 k-points) and 24 s (16 k-points) on 16 vCPUs (Intel Xeon).", "r²SCAN+rVV10 relaxation, 3 runs (62 atoms): from 29 s (12 k-points, 11 steps) to 53 s (16 k-points, 12 steps) on 16 vCPUs (Intel Xeon), summing to 2.1 min.", "r²SCAN+rVV10 single point with band energies, 2 runs (62 atoms, 24 k-points): 22 s (bands at 56 k-points) and 26 s (bands at 11 k-points) on 16 vCPUs.", "Together these used 61 vCPU-minutes."]}}